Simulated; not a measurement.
{"formula": "Mg2MoRh5B2", "space_group": "P4/mbm", "property": "relaxed structure and formation energy", "method": {"name": "r²SCAN", "program": "dft", "known_error": "On alloys and other crystals with few anions or none in our tests, it missed measured formation enthalpies by 0.05 eV per atom and volumes by 1.5% on average. Its competing phases and elements may have used any of our builds. Put on one zero, their energies agreed within 0.13 meV per atom in nine of ten, but about one magnetic run in fifty ended in another state."}, "notes": ["A learned potential took the relaxation's first steps, and DFT finished it. No distortion of lower symmetry was looked for, except any that an order of spins or orbitals brings, so the crystal may be unstable against one.", "The hull is built from a list of measured and predicted phases of these elements, in the same method. Most of those were relaxed by a learned potential and then loosely by DFT, which in a few left the potential's cell as it was.", "In our tests the cohesive energies of 22 transition metals missed by 0.4 eV per atom on average, and a compound carries its elements' errors in proportion.", "The states at the Fermi level are averaged over about 0.1 eV.", "A label such as Rh1 counts that element's sites, in the structure's order.", "Our list of phases has no other structure of this formula, so none was compared."], "values": {"formation_energy_eV_per_atom": -0.469, "energy_above_hull_meV_per_atom": 51, "cohesive_energy_eV_per_atom": 5.33, "band_gap_eV": 0.0, "states_at_fermi_level_per_eV_per_atom": 0.34, "unenhanced_sommerfeld_coefficient_mJ_per_K2_per_mol_of_atoms": 0.8, "density_g_per_cm3": 8.61, "volume_Å3_per_atom": 13.12, "magnetic_order": "none", "dimensions_of_bonding": 3, "is_polar": false, "nearest_neighbours_Å": {"Rh–B": 2.14, "Mo–Rh": 2.64, "Mg–B": 2.71}, "neighbours": {"Mg": "3 B (1 at 2.71 and 2 at 2.90 Å), 10 Rh (2 at 2.80, 4 at 2.83 and 4 at 2.94 Å) and 2 Mg at 2.88 Å", "Mo": "8 Rh at 2.64 Å and 2 Mo at 2.88 Å", "Rh1": "4 B at 2.18 Å, 6 Rh (4 at 2.75 and 2 at 2.88 Å) and 4 Mg at 2.80 Å", "Rh2": "2 B at 2.14 Å (85° apart), 2 Mo at 2.64 Å, 6 Rh at 2.75 to 3.13 Å and 4 Mg (2 at 2.83 and 2 at 2.94 Å)", "B": "6 Rh (4 at 2.14 and 2 at 2.18 Å) and 3 Mg (1 at 2.71 and 2 at 2.90 Å)"}, "shortest_distances_of_other_pairs_Å": {"Mg–Mo": 3.51}, "lowest_mixture_of_other_formulas": [{"formula": "Mg3Rh5B2", "space_group": "P4/mbm", "share_of_atoms": 0.6, "formation_energy_eV_per_atom": -0.598, "structure_is_from": "the Materials Project"}, {"formula": "MoRh3", "space_group": "P6_3/mmc", "share_of_atoms": 0.2, "formation_energy_eV_per_atom": -0.262, "structure_is_from": "the Materials Project"}, {"formula": "MoB", "space_group": "I4_1/amd", "share_of_atoms": 0.1, "formation_energy_eV_per_atom": -0.525, "structure_is_from": "the Materials Project"}, {"formula": "Mg2Rh5B3", "space_group": "P4/mbm", "share_of_atoms": 0.1, "formation_energy_eV_per_atom": -0.557, "structure_is_by_analogy": true}], "energy_above_that_mixture_meV_per_atom": 51}, "structure": {"cell": {"a": 9.54, "c": 2.884}, "sites": [["Mg", "4g", 0.1776, 0.6776, 0], ["Mo", "2a", 0, 0, 0], ["Rh", "2c", 0, 0.5, 0.5], ["Rh", "8j", 0.0712, 0.2211, 0.5], ["B", "4g", 0.3787, 0.8787, 0]], "relaxed_in": "r²SCAN", "before_relaxation": {"source": "a calculated one from the Alexandria database", "space_group": "P4/mbm", "cell": {"a": 9.659, "c": 2.884}, "sites": [["Mg", "4g", 0.1773, 0.6773, 0], ["Mo", "2a", 0, 0, 0], ["Rh", "2c", 0, 0.5, 0.5], ["Rh", "8j", 0.0715, 0.2211, 0.5], ["B", "4g", 0.379, 0.879, 0]]}}, "notes_on_the_results": {"notes": ["The formation energy is relative to hcp Mg, bcc Mo, fcc Rh and α-rhombohedral B.", "No lower state came from starting with parallel or opposed spins."]}, "run_times": {"relaxation_and_ground_state": ["The learned potential PET-MAD, first guess at the structure, which DFT may not use (20 atoms): 15 s on 4 vCPUs (AMD EPYC).", "r²SCAN single point, 7 runs (20 atoms): from 11 s (144 k-points, light settings) to 48 s (126 k-points, spin-polarised, light settings) on 4 vCPUs (Intel Xeon), summing to 3.0 min.", "r²SCAN single point, 5 runs: from 13 s (20 atoms, 126 k-points, spin-polarised, light settings) to 59 s (40 atoms, 64 k-points, spin-polarised, light settings) on 16 vCPUs (Intel Xeon), summing to 2.6 min.", "r²SCAN relaxation (20 atoms, 144 k-points, 5 steps): 16 s on 16 vCPUs (Intel Xeon).", "r²SCAN single point with band energies (20 atoms, 162 k-points, bands at 114 k-points): 17 s on 16 vCPUs (Intel Xeon).", "Together these used 64 vCPU-minutes."]}}